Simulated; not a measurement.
{"title": "Os dissolved in AuAl₂", "series": ["Guests in AuAl₂, on the Al site", "Guests in AuAl₂, on the Au site", "Os in intermetallic compounds, on a host atom's site"], "method": "Plane-wave PAW DFT in our DFT code, in a neutral periodic cell of the ideal crystal, of fixed size, at 0 K, with no zero-point energy or spin–orbit coupling. The learned potential PET-MAD-S 1.6 proposed starting structures, and gives none of the values. r²SCAN relaxed them with quicker settings: a 2×2×2 k-mesh, a smearing of 0.2 eV, coarser grids, larger cores for a host's late metals, and plane waves that fade out around 390 eV. r²SCAN's energies are single points at those structures, on a 6×6×6 mesh (interpolated from a coarser one) with that cutoff at 570 eV and a search for lower electronic and magnetic states, and are extrapolated from a smearing of 0.1 eV to none. PBEsol, RPBE and optB86b-vdW gave single points on the coarse mesh, with spin only where r²SCAN has moments and with those structures stretched to each one's own lattice, and take r²SCAN's correction for the mesh.", "definitions": "A solution energy is that of putting one guest atom in the crystal, and is positive where that costs energy. The guest comes from hexagonal close-packed Os. A removed host atom goes to a reservoir at either of two limits. Each is where the host meets that pure element (face-centred cubic Au; face-centred cubic Al) or, if that comes first, where the other element's vacancies cost nothing. Each method has its own limits, which are named as in r²SCAN. These are outer bounds, which ignore antisites, the host's other compounds and any that the guest would form. A relaxation volume is by how much the defect would swell a free crystal, from the cell's pressure. The strain energy is roughly what that swelling would take off the solution energy, and hasn't been taken off. A route's highest saddle includes the making of any vacancy, and so is its activation energy in equilibrium, along its easiest direction. Routes and sites that aren't listed aren't compared, and may be lower.", "known_errors": "These solution energies haven't been checked against measurements. In compounds, activation energies were on average 51% off the measured ones, and 9 of 10 were too high. That misses our mark for the values. In tests, a final mesh 1.6 times as dense moved 9 solution energies by 0.03 eV on average (0.9% of their size, and 0.06 eV at most). Cells of twice the size moved 15 solution energies by 0.05 eV on average (1.4% of their size, and 0.19 eV at most). VASP in our DFT code's place moved 9 solution energies by 0.01 eV on average (0.3% of their size, and 0.03 eV at most).", "doubts": ["Some of these results are doubtful; see the notes after them."], "host": {"name": "AuAl₂", "structure": "fluorite", "space_group": "Fm-3m (225)", "r²SCAN lattice constants, Å": [6.012, 6.012, 6.012], "r²SCAN bulk modulus, GPa": 118, "supercell": "96 sites, at least 12.02 Å from their images", "formation energy, eV per atom": {"r²SCAN": -0.48, "PBEsol": -0.45, "RPBE": -0.42, "optB86b-vdW": -0.44}, "r²SCAN mean Bader charges, e": {"Au": -3.81, "Al": 1.9}, "r²SCAN chemical potentials, in eV from the pure elements'": {"Au-rich": {"Au": 0.0, "Al": -0.73}, "Al-rich": {"Au": -1.45, "Al": 0.0}}}, "sites": {"on the Au site": {"solution energy, eV": {"against pure Au": {"r²SCAN": 0.62, "PBEsol": 0.77, "RPBE": 0.36, "optB86b-vdW": 0.49}, "Au-rich": {"r²SCAN": 0.62, "PBEsol": 0.77, "RPBE": 0.36, "optB86b-vdW": 0.49}, "Al-rich": {"r²SCAN": -0.84, "PBEsol": -0.58, "RPBE": -0.9, "optB86b-vdW": -0.83}}, "agreement": "r²SCAN, PBEsol, RPBE and optB86b-vdW put its value against pure Au from 0.36 to 0.77 eV, a spread of 66% of r²SCAN's value.", "in r²SCAN": {"guest's nearest atoms' distances, Å": {"Al": [2.51, 2.51, 2.51, 2.51, 2.51, 2.51, 2.51, 2.51]}, "guest's Bader charge, e": -5.25, "guest's Bader volume, Å³": 44.4, "guest's moment, μB": 0.0, "relaxation volume, Å³": -0.8, "those distances in the perfect crystal, Å": {"Al": [2.6, 2.6, 2.6, 2.6, 2.6, 2.6, 2.6, 2.6]}, "guest's distance from the site, Å": 0.0, "largest move of a host atom, Å": 0.09, "strain energy of the fixed cell, eV": 0.0, "atoms around the guest (x y z from it, Å)": "Al 1.45 -1.45 -1.45; Al 1.45 -1.45 1.45; Al 1.45 1.45 -1.45; Al -1.45 1.45 -1.45; Al 1.45 1.45 1.45; Al -1.45 -1.45 -1.45; Al -1.45 -1.45 1.45; Al -1.45 1.45 1.45"}}, "on the Al site": {"solution energy, eV": {"against pure Al": {"r²SCAN": 3.07, "PBEsol": 3.08, "RPBE": 2.88, "optB86b-vdW": 3.01}, "Au-rich": {"r²SCAN": 2.34, "PBEsol": 2.4, "RPBE": 2.25, "optB86b-vdW": 2.35}, "Al-rich": {"r²SCAN": 3.07, "PBEsol": 3.08, "RPBE": 2.88, "optB86b-vdW": 3.01}}, "agreement": "r²SCAN, PBEsol, RPBE and optB86b-vdW put its value against pure Al from 2.88 to 3.08 eV, a spread of 7% of r²SCAN's value.", "in r²SCAN": {"guest's nearest atoms' distances, Å": {"Au": [2.65, 2.65, 2.65, 2.65], "Al": [2.94, 2.94, 2.94, 2.94, 2.94, 2.94]}, "guest's Bader charge, e": -0.47, "guest's Bader volume, Å³": 23.3, "guest's moment, μB": 0.0, "relaxation volume, Å³": -1.0, "those distances in the perfect crystal, Å": {"Au": [2.6, 2.6, 2.6, 2.6], "Al": [3.01, 3.01, 3.01, 3.01, 3.01, 3.01]}, "guest's distance from the site, Å": 0.0, "largest move of a host atom, Å": 0.07, "strain energy of the fixed cell, eV": 0.0, "atoms around the guest (x y z from it, Å)": "Au 1.53 1.53 1.53; Au 1.53 -1.53 -1.53; Au -1.53 -1.53 1.53; Au -1.53 1.53 -1.53; Al 0.00 0.00 -2.94; Al -2.94 0.00 0.00; Al 0.00 -2.94 0.00; Al 2.94 0.00 0.00; Al 0.00 2.94 0.00; Al 0.00 0.00 2.94"}}}, "compared": {"Au-rich": {"lowest of these sites": {"r²SCAN": "Au site", "PBEsol": "Au site", "RPBE": "Au site", "optB86b-vdW": "Au site"}, "each route's highest saddle over the guest on its lowest site, eV": {"by Al vacancies": {"r²SCAN": 3.89, "PBEsol": 3.68, "RPBE": 3.37, "optB86b-vdW": 3.55}}}, "Al-rich": {"lowest of these sites": {"r²SCAN": "Au site", "PBEsol": "Au site", "RPBE": "Au site", "optB86b-vdW": "Au site"}, "each route's highest saddle over the guest on its lowest site, eV": {"by Al vacancies": {"r²SCAN": 6.79, "PBEsol": 6.39, "RPBE": 5.88, "optB86b-vdW": 6.19}}}}, "notes_on_the_results": {"doubts": ["The route by Al vacancies has doubts, which its own record lists."]}, "run_times": ["r²SCAN relaxation of the perfect supercell, in our DFT code (96 atoms): 43 s on 16 vCPUs (AMD EPYC).", "r²SCAN single points at the full cutoff, on the fine mesh with a search for lower electronic states, and on the coarse mesh, in our DFT code, 3 runs (96 atoms): 27 to 33 s each on one H100.", "single points in PBEsol, RPBE, optB86b-vdW, in our DFT code, 3 runs (96 atoms): 9 to 16 s each on one H100.", "relaxations of a reference crystal or molecule in each functional, in our DFT code, 8 runs (1 to 3 atoms): 6 to 31 s each on 8 vCPUs (AMD EPYC, Intel Xeon, Intel Xeon 6975P-C).", "a search for single sites' forms with the learned potential PET-MAD-S 1.6, which only proposes structures, 2 runs (96 atoms): 44 to 58 s each on 4 vCPUs (Intel Xeon).", "r²SCAN relaxations of one site, in our DFT code, 2 runs (96 atoms): 129 to 315 s each on 8 vCPUs (AMD EPYC 9755)."]}